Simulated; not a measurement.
{"formula": "LiScCoSb", "space_group": "F-43m", "property": "orbital make-up of the electronic states", "method": {"name": "r²SCAN, with Löwdin's projections of the states", "program": "our DFT code", "known_error": "In our tests on 61 crystals, our DFT code and VASP agreed within 0.05 eV on a centre and 1 point on a share nine times in ten, but another choice of orbitals often changes a share by 10 to 60% of itself, and typically moves a centre by 0.1 eV, or by 0.3 for an early metal's d and 0.7 for a metal's p."}, "notes": ["Our DFT code projects the states on free atoms' orbitals, made orthogonal by Löwdin's method, and our own script averages over energy, so counts and shares are approximate.", "A shell's centre is the mean energy of the middle 80% of its filled states, over all its element's atoms, and its marks are the means around their 10% and 90% points. Its count includes its share of the bonds, so a formally empty shell has one too.", "Energies are from the valence-band top, and states are counted down to −12 eV, or −17 for Sc 3d, Sb 5s and Sb 5p. A shell may have gaps between its marks, so its centre is a mean and needn't be a level. Weight in a distant band can pull a mark far out, and the centre too.", "The shares of the highest filled and the lowest empty state are means over any states that are degenerate with them. Those within 0.3 eV can differ, since a flatter band nearby can outweigh that state.", "The rest of the states lies in shells that aren't named, such as most elements' outer s, or in no orbital, as between the atoms. Most metals' empty p shells aren't projected on, so their neighbours' counts and shares take in part of that weight.", "The d shell of Sc is wide enough to take in part of the neighbours' states, so its weight in the filled states can be too high.", "These states are calculated without spin–orbit coupling, which would split Sb 5p.", "The remaining notes are on the crystal's structure and ground state.", "r²SCAN puts the magnetic metals Cr, Fe and Co too low in energy beside many of their compounds, so one that has been made can seem unstable, most of all where that element is among its competing phases."], "caution": "The crystal's structure or ground state is in some doubt; see the notes after the results.", "structure": {"cell": {"a": 6.214}, "sites": [["Li", "4a", 0, 0, 0], ["Sc", "4c", 0.25, 0.25, 0.25], ["Co", "4b", 0.5, 0.5, 0.5], ["Sb", "4d", 0.75, 0.75, 0.75]], "relaxed_in": "r²SCAN", "starting_structure": "a calculated one from the Open Quantum Materials Database"}, "values": {"filled_shells": {"Sc 3d": {"electrons_per_atom": 2.2, "centre_eV": -1.65, "lower_mark_eV": -5.5, "upper_mark_eV": -0.2}, "Co 3d": {"electrons_per_atom": 8.1, "centre_eV": -1.01, "lower_mark_eV": -2.4, "upper_mark_eV": -0.4}, "Sb 5s": {"electrons_per_atom": 1.5, "centre_eV": -10.31, "lower_mark_eV": -10.9, "upper_mark_eV": -8.4}, "Sb 5p": {"electrons_per_atom": 4.0, "centre_eV": -3.82, "lower_mark_eV": -5.3, "upper_mark_eV": -1.8}}, "shares_within_0.3_eV_of_the_valence_band_top_percent": {"Co 3d": 43, "Sc 3d": 36, "Sb 5p": 10, "the rest": 10}, "shares_within_0.3_eV_of_the_conduction_band_bottom_percent": {"Co 3d": 50, "Sc 3d": 31, "Sb 5p": 9, "Sb 5s": 1, "the rest": 9}, "shares_of_the_highest_filled_state_percent": {"Sc 3d": 68, "Co 3d": 11, "Sb 5p": 8, "the rest": 13}, "shares_of_the_lowest_empty_state_percent": {"Co 3d": 58, "Sc 3d": 18, "Sb 5p": 12, "Sb 5s": 4, "the rest": 8}}, "ground_state": {"method": "r²SCAN", "program": "our DFT code", "energy_above_hull_meV_per_atom": 145, "magnetic_order": "none"}, "notes_on_the_results": {"notes": ["The remaining notes are on the crystal's structure and ground state.", "Without spin–orbit coupling, a narrow gap in r²SCAN of a compound of Sb, Te, Hg or Tl can be too wide as well as too narrow."]}, "run_times": {"this_property": ["Our DFT code, r²SCAN single point with density of states (4 atoms, 7×7×7 k-mesh, 16×16×16 k-mesh for the density of states): 15 s on 4 vCPUs (Intel Xeon)."]}}